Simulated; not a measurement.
{"formula": "Ti6PdSn2", "space_group": "P-62m", "property": "altermagnetism and spin splitting", "method": {"name": "r²SCAN", "program": "dft", "known_error": "Its classing of a given order agreed with a second analysis for all 137 antiferromagnets in our tests, so it is as sure as the calculated order and structure."}, "notes": ["The values leave out spin–orbit coupling.", "The remaining notes are on the crystal's structure and ground state.", "r²SCAN can give a metal moments that are too large, or that the real one lacks, and can choose the wrong order."], "caution": "The crystal's structure or ground state is in some doubt; see the notes after the results.", "structure": {"cell": {"a": 7.559, "c": 3.315}, "sites": [["Ti", "3f", 0.3918, 0, 0], ["Ti", "3g", 0.7427, 0, 0.5], ["Pd", "1a", 0, 0, 0], ["Sn", "2d", "1/3", "2/3", 0.5]], "relaxed_in": "r²SCAN", "starting_structure": "a calculated one from the Alexandria database"}, "values": {"is_altermagnet": false, "largest_spin_moment_within_a_sphere_μB": 0.93}, "ground_state": {"method": "r²SCAN", "program": "dft", "energy_above_hull_meV_per_atom": 63, "magnetic_order": "antiferromagnetic"}, "notes_on_the_results": {"notes": ["In the calculated order, spins are opposed in all of the Ti1–Ti1 pairs at 3.31 Å and in 2/3 at 4.04 Å. An element's sites are numbered as they come in the structure. The real crystal's pattern can be another.", "It isn't an altermagnet, since a translation takes one spin's atoms to the other's, which makes the two spins' bands the same at every k-point. None of the orders that were searched is one.", "The remaining notes are on the crystal's structure and ground state.", "In its magnetic order, a distortion strains the crystal by up to 0.2%, which is averaged out in the structure that is given."]}}